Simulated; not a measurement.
{"material": "amorphous SiO₂/largely crystalline HfO₂ with an oxide layer of 75% B and 25% Sn", "family": "dipole layers between amorphous silica and largely crystalline hafnia", "design": {"dopant": "Sn", "codopant": "B", "share": 75}, "added_cations_1e14_per_cm2": {"B": 5.44, "Sn": 1.81}, "method": "Learned potentials made this structure. NEP89 quenched the two films, and PET-MAD relaxed them, and then, with every mass set to 25 u, melted the middle of the stack at 5000 K, held it at 3200 K for 4.5 ps, cooled it to 1400 K in 9 ps and then to 100 K, and relaxed it. r²SCAN at 500 eV (PAW, Γ point, dipole correction) then relaxed it for up to 12 steps, towards 0.12 eV/Å. Atoms tagged 0 stayed where the potentials put them, and those tagged 2 moved as one body. The undoped stacks' and crystalline oxides' values were calculated beforehand in the DFT code, with the same PAW files. A threshold shift is the vacuum step of a blank, which is the same stack with a layer of HfO₂, less this stack's.", "check_against_measurements": "This method missed its check: for six elements, differences between mean shifts were 0.32 V off, where 0.25 was allowed and predicting no change gives 0.44. That supports a large change's direction, and not its size. The other quantities are unchecked. No measured shift was compared for B. No measured shift was compared for Sn.", "limits": "There is no silicon channel, gate metal or fixed charge, and the layer was put at the interface by hand. The potentials have no explicit long-range electrostatics. PET-MAD's energies favour large dipoles more than r²SCAN's do, so it probably exaggerates differences between layers. The slab's free faces can set its gap. The melt's height is fixed by an assumed volume for each oxide, which the added thickness mostly repeats.", "note": "This is one small glass. Its step scatters from glass to glass by 0.6 to 1.2 V, depending on the layer, so only the mean of many is a prediction. A state's shares are as the DFT code divides it among the atoms, and another division would give other shares.", "zero_of_the_shifts": "The blank only adds HfO₂ to HfO₂, which should shift nothing, yet its vacuum step lies 0.26 ± 0.05 V from that of the stack with no layer, for an unknown cause. So the zero of these shifts is unsure by about that much, and those from the blank were mostly more negative than the measured ones. This layer's mean shift is negative from the blank and positive from the stack with no layer, so the calculation doesn't show which way it moves a threshold.", "threshold_shift_of_all_cells_V": {"mean": -0.013, "standard_error": 0.08, "cells": 111, "mean_from_the_stack_with_no_layer": 0.24}, "r2SCAN": {"vacuum_step_hafnia_less_silica_eV": -1.018, "slab_gap_eV": 2.844, "highest_filled_state_shares": {"O": 0.95, "Si": 0.0, "Hf": 0.05, "B": 0.0, "Sn": 0.0}, "lowest_empty_state_shares": {"O": 0.53, "Si": 0.06, "Hf": 0.01, "B": 0.03, "Sn": 0.37}, "threshold_shift_V": -0.604, "largest_force_left_eV_per_angstrom": 0.61, "dopants": {"B": {"effective_coordination_number": 2.92, "oxygen_bond_angstrom": 1.368, "share_of_its_oxygens_on_Si": 0.24, "share_of_its_oxygens_on_Hf": 0.71}, "Sn": {"effective_coordination_number": 4.39, "oxygen_bond_angstrom": 1.996, "share_of_its_oxygens_on_Si": 0.44, "share_of_its_oxygens_on_Hf": 0.33}}, "Si_O_Si_bridges": 41, "oxygens_on_one_Si": 14, "O_O_bonds": 0}, "structure_from_the_learned_potentials": {"cell_angstrom": [10.5, 10.5, 29.0], "elements": "O Si O Si O O O Si Si Si Si O O O O O O O Si O O O O O O O O Si Si O O O Si Si Si Si O O O O O Si O Si Si O O Si O O O Si Si Si O O Si O O O O O O O O O O Si Si O O Si O O O O Hf O Hf O Hf O O O O O O O Hf O O O O Hf O Hf Hf Hf Hf Hf O O O O O O O O Hf Hf O O O O O O O O Hf Hf O O Hf O Hf O O Hf O Hf O Hf O O Hf O Hf O Hf Hf O Hf O O O O O O B O Sn O O O Sn O O B B O B B O B O", "tags": "111000110111011110001100110111010010110011110001111000000001000001000001122112111111121221121221221122221211112111222112122222222112112122121122111111111111111111111", "positions_angstrom": [[2.884, 0.798, 13.09], [0.859, 2.58, 14.864], [6.166, 2.606, 9.651], [8.991, 2.382, 6.494], [5.299, 9.043, 7.393], [9.316, 6.219, 5.408], [9.692, 9.436, 17.041], [9.182, 1.813, 11.303], [4.609, 7.704, 7.976], [9.781, 4.885, 13.41], [5.114, 2.46, 10.892], [2.24, 10.437, 10.734], [9.418, 9.768, 7.755], [10.122, 3.042, 10.863], [6.934, 5.597, 9.774], [3.595, 6.95, 14.858], [4.254, 5.215, 9.709], [3.86, 3.095, 8.281], [1.38, 1.75, 6.853], [6.755, 5.609, 5.4], [5.691, 1.239, 11.837], [4.957, 7.595, 9.575], [10.026, 8.776, 5.407], [5.055, 3.831, 6.141], [5.139, 3.81, 11.703], [8.464, 1.177, 10.02], [8.08, 2.36, 7.848], [2.69, 8.291, 14.61], [0.285, 4.522, 10.603], [8.84, 8.622, 12.028], [10.437, 7.407, 7.605], [7.904, 2.148, 12.285], [5.292, 5.45, 6.074], [2.692, 6.386, 6.425], [2.771, 0.995, 9.616], [8.342, 5.941, 9.033], [5.652, 6.312, 11.881], [9.7, 5.415, 9.749], [0.071, 2.704, 6.766], [8.96, 0.892, 5.789], [1.744, 4.372, 9.821], [2.335, 9.97, 12.324], [0.257, 5.196, 12.098], [10.107, 9.434, 11.502], [9.948, 10.167, 6.257], [8.339, 5.241, 7.593], [8.464, 3.611, 5.575], [7.318, 1.661, 9.043], [10.04, 0.551, 11.77], [0.908, 9.18, 12.416], [3.566, 2.114, 10.51], [4.161, 2.634, 6.759], [5.199, 0.071, 7.908], [8.218, 5.172, 5.974], [0.951, 0.298, 6.254], [2.693, 2.35, 6.087], [10.4, 7.28, 5.974], [2.547, 5.174, 7.518], [3.906, 0.121, 8.886], [10.33, 8.883, 9.964], [8.208, 7.57, 8.874], [5.4, 6.366, 7.441], [3.919, 6.022, 5.39], [6.625, 0.3, 8.615], [1.715, 1.569, 8.416], [2.414, 2.923, 14.678], [4.995, 1.237, 6.782], [9.597, 8.398, 8.605], [3.162, 4.442, 8.846], [3.12, 7.67, 7.319], [1.366, 6.71, 5.573], [5.473, 6.166, 10.276], [1.707, 4.928, 16.824], [1.91, 9.739, 23.605], [1.91, 6.241, 23.61], [6.788, 1.867, 17.076], [4.356, 4.204, 19.415], [1.908, 2.738, 23.606], [3.792, 9.668, 17.473], [5.027, 4.989, 17.786], [2.3, 0.921, 19.711], [0.226, 6.3, 19.992], [2.922, 5.784, 19.557], [7.656, 4.747, 18.216], [3.44, 9.732, 19.626], [4.315, 4.491, 21.596], [5.463, 6.24, 20.007], [9.564, 4.497, 21.595], [3.06, 7.99, 23.181], [2.017, 0.435, 17.744], [8.148, 6.948, 19.419], [9.568, 7.989, 21.596], [8.007, 8.295, 14.651], [3.057, 0.989, 23.178], [6.835, 0.992, 21.792], [9.838, 7.626, 15.677], [0.474, 9.739, 22.076], [5.725, 6.241, 22.08], [1.365, 6.274, 18.282], [9.305, 8.687, 19.137], [9.561, 0.996, 21.593], [1.59, 4.491, 21.791], [9.601, 9.743, 23.544], [9.599, 2.743, 23.546], [1.121, 8.068, 14.976], [9.602, 6.241, 23.552], [7.138, 0.16, 13.337], [0.453, 1.005, 14.965], [0.22, 0.581, 16.886], [6.51, 6.316, 18.165], [6.839, 4.492, 21.79], [5.078, 8.109, 18.112], [0.535, 2.261, 19.892], [9.471, 1.414, 18.245], [4.311, 0.99, 21.596], [7.162, 6.24, 23.609], [4.352, 9.742, 23.554], [10.168, 7.106, 17.558], [6.224, 4.641, 13.145], [8.306, 0.991, 23.178], [2.482, 7.932, 18.053], [4.352, 6.238, 23.549], [8.311, 7.99, 23.18], [1.594, 7.99, 21.79], [3.057, 4.488, 23.18], [7.158, 2.743, 23.607], [6.842, 7.989, 21.792], [5.721, 2.742, 22.08], [7.16, 9.739, 23.606], [7.231, 1.455, 18.999], [0.389, 9.706, 19.928], [5.722, 9.74, 22.081], [0.504, 2.873, 16.491], [7.862, 10.042, 19.352], [0.472, 2.741, 22.077], [5.578, 2.974, 14.139], [8.309, 4.491, 23.179], [1.586, 0.99, 21.789], [9.062, 5.038, 19.518], [0.474, 6.242, 22.08], [5.861, 2.76, 19.938], [3.847, 7.607, 19.59], [4.316, 7.996, 21.599], [4.348, 2.74, 23.548], [3.173, 9.428, 15.642], [5.664, 5.788, 14.646], [8.205, 4.78, 13.017], [8.667, 2.84, 19.801], [9.794, 2.18, 19.34], [9.875, 5.959, 14.616], [7.024, 8.701, 12.819], [4.618, 1.028, 16.068], [3.165, 2.6, 19.306], [5.703, 8.043, 15.231], [4.017, 1.858, 14.314], [5.333, 0.458, 18.152], [7.536, 7.296, 16.645], [6.903, 1.196, 12.519], [5.616, 1.208, 17.009], [3.158, 8.77, 13.097], [7.044, 7.87, 15.537], [0.748, 4.05, 17.168], [10.348, 3.433, 13.953], [4.945, 6.884, 14.908], [0.007, 4.375, 18.274]]}, "structure_after_r2SCAN": {"cell_angstrom": [10.5, 10.5, 29.0], "elements": "O Si O Si O O O Si Si Si Si O O O O O O O Si O O O O O O O O Si Si O O O Si Si Si Si O O O O O Si O Si Si O O Si O O O Si Si Si O O Si O O O O O O O O O O Si Si O O Si O O O O Hf O Hf O Hf O O O O O O O Hf O O O O Hf O Hf Hf Hf Hf Hf O O O O O O O O Hf Hf O O O O O O O O Hf Hf O O Hf O Hf O O Hf O Hf O Hf O O Hf O Hf O Hf Hf O Hf O O O O O O B O Sn O O O Sn O O B B O B B O B O", "tags": "111000110111011110001100110111010010110011110001111000000001000001000001122112111111121221121221221122221211112111222112122222222112112122121122111111111111111111111", "positions_angstrom": [[2.879, 0.504, 13.047], [1.14, 2.304, 14.862], [6.141, 2.632, 9.597], [8.991, 2.382, 6.494], [5.299, 9.043, 7.393], [9.316, 6.219, 5.408], [9.865, 9.218, 16.734], [9.131, 1.664, 11.383], [4.609, 7.704, 7.976], [10.002, 4.622, 13.458], [5.133, 2.388, 10.864], [2.198, 10.39, 10.685], [9.418, 9.768, 7.755], [10.069, 2.92, 10.961], [6.923, 5.614, 9.784], [3.842, 6.668, 14.561], [4.272, 5.2, 9.804], [3.86, 3.095, 8.281], [1.38, 1.75, 6.853], [6.755, 5.609, 5.4], [5.659, 1.0, 11.559], [4.9, 7.628, 9.56], [10.026, 8.776, 5.407], [5.055, 3.831, 6.141], [5.426, 3.653, 11.829], [8.404, 1.18, 10.054], [8.08, 2.36, 7.848], [3.028, 8.073, 14.406], [0.26, 4.401, 10.598], [8.827, 8.305, 11.735], [10.437, 7.407, 7.605], [7.796, 1.769, 12.437], [5.292, 5.45, 6.074], [2.692, 6.386, 6.425], [2.764, 0.987, 9.617], [8.342, 5.941, 9.033], [5.851, 6.858, 11.764], [9.649, 5.311, 9.777], [0.071, 2.704, 6.766], [8.96, 0.892, 5.789], [1.717, 4.297, 9.79], [2.333, 9.738, 12.205], [0.309, 5.066, 12.08], [10.086, 9.253, 11.461], [9.948, 10.167, 6.257], [8.339, 5.241, 7.593], [8.464, 3.611, 5.575], [7.303, 1.668, 9.031], [9.912, 0.339, 11.813], [0.898, 8.968, 12.351], [3.556, 2.127, 10.519], [4.161, 2.634, 6.759], [5.199, 0.071, 7.908], [8.218, 5.172, 5.974], [0.951, 0.298, 6.254], [2.693, 2.35, 6.087], [10.4, 7.28, 5.974], [2.547, 5.174, 7.518], [3.906, 0.121, 8.886], [10.408, 8.848, 9.913], [8.208, 7.57, 8.874], [5.4, 6.366, 7.441], [3.919, 6.022, 5.39], [6.625, 0.3, 8.615], [1.715, 1.569, 8.416], [2.733, 2.519, 14.794], [4.995, 1.237, 6.782], [9.597, 8.398, 8.605], [3.162, 4.442, 8.846], [3.12, 7.67, 7.319], [1.366, 6.71, 5.573], [5.499, 6.256, 10.253], [1.874, 4.72, 16.62], [2.194, 9.512, 23.46], [2.196, 6.014, 23.464], [7.022, 1.541, 17.149], [4.598, 3.892, 19.288], [2.193, 2.512, 23.46], [4.059, 9.363, 17.385], [5.287, 4.658, 17.663], [2.523, 0.618, 19.565], [0.436, 6.175, 19.827], [3.152, 5.532, 19.402], [7.993, 4.47, 18.005], [3.663, 9.419, 19.479], [4.6, 4.264, 21.45], [5.71, 5.987, 19.849], [9.849, 4.27, 21.449], [3.345, 7.763, 23.036], [2.236, 0.102, 17.583], [8.352, 6.631, 19.319], [9.853, 7.762, 21.451], [8.32, 7.927, 14.395], [3.342, 0.763, 23.033], [7.12, 0.765, 21.647], [10.191, 7.48, 15.573], [0.759, 9.512, 21.931], [6.01, 6.014, 21.935], [1.622, 6.035, 18.135], [9.614, 8.282, 19.23], [9.846, 0.769, 21.448], [1.874, 4.264, 21.646], [9.886, 9.516, 23.399], [9.884, 2.517, 23.4], [1.508, 7.9, 14.927], [9.887, 6.014, 23.406], [6.846, -0.454, 12.966], [0.659, 0.752, 14.906], [0.403, 0.32, 16.831], [6.762, 5.971, 18.005], [7.124, 4.266, 21.644], [5.325, 7.806, 17.916], [0.804, 2.009, 19.739], [9.658, 1.107, 18.218], [4.596, 0.764, 21.45], [7.447, 6.014, 23.463], [4.637, 9.515, 23.408], [10.415, 6.924, 17.441], [6.541, 3.617, 13.419], [8.591, 0.765, 23.032], [2.768, 7.663, 17.836], [4.637, 6.012, 23.404], [8.596, 7.763, 23.034], [1.879, 7.764, 21.644], [3.342, 4.262, 23.034], [7.443, 2.516, 23.461], [7.127, 7.763, 21.646], [6.006, 2.515, 21.934], [7.445, 9.513, 23.461], [7.546, 1.101, 19.072], [0.71, 9.477, 19.791], [6.007, 9.513, 21.935], [0.711, 2.618, 16.458], [8.208, 9.676, 19.393], [0.757, 2.514, 21.931], [5.726, 1.978, 14.105], [8.594, 4.265, 23.034], [1.871, 0.763, 21.644], [9.3, 4.776, 19.383], [0.759, 6.015, 21.934], [6.126, 2.527, 19.827], [4.124, 7.317, 19.452], [4.602, 7.77, 21.453], [4.633, 2.514, 23.403], [3.705, 9.25, 15.322], [5.639, 5.075, 14.383], [8.41, 4.32, 13.211], [8.933, 2.607, 19.727], [10.04, 1.92, 19.265], [10.14, 5.749, 14.588], [7.138, 8.132, 12.66], [4.78, 0.707, 16.354], [3.422, 2.29, 19.141], [6.113, 7.41, 14.453], [4.039, 1.081, 14.527], [5.688, 0.034, 18.298], [7.6, 6.856, 16.341], [6.743, 0.752, 12.367], [5.88, 0.851, 17.204], [3.245, 8.512, 12.831], [7.343, 7.363, 15.161], [0.982, 3.821, 17.071], [10.732, 3.216, 13.908], [5.14, 6.301, 14.463], [0.33, 4.163, 18.221]]}, "run_times": ["melt and quench of 2 cells with the learned potential PET-MAD, 64 runs (165 atoms): 3,891 to 7,274 s each on 4 vCPUs (AMD EPYC).", "r²SCAN relaxation, 127 runs (165 atoms): 132 to 909 s each on 16 vCPUs (AMD EPYC, Intel Xeon).", "HSE06 single point, 4 runs (165 atoms): 714 to 772 s each on 16 vCPUs (Intel Xeon)."]}